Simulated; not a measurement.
{"formula": "Ba4Sn3MoO12", "space_group": "I4/mmm", "property": "Mössbauer parameters", "of": {"nucleus": "119Sn"}, "method": {"name": "r²SCAN", "program": "dft", "known_error": "In our tests its isomer shifts missed 27 measured ones by 0.12 mm/s on average, and its splittings were typically a quarter off, and too large for tin(II)."}, "notes": ["The parameters are for atoms at rest. Velocities are for the γ ray of 23.87 keV. They are calculated without the U, on the structure and in the magnetic order that r²SCAN+U gave. The splitting has the sign of eQVzz, for the excited level's tabulated quadrupole moment Q of −132 mb (Stone, IAEA, INDC(NDS)-0833, 2021). A site's number counts its element's sites in the structure's order.", "The hyperfine field rests on the calculated magnetic order, leaves out its orbital and dipolar parts, and isn't given as a value. At Sb in Pd₂MnSb it was 15% too large (Phys. Rev. C 13, OSTI 7362589).", "The isomer shift is against CaSnO₃ or SnO₂, from the density at the nucleus by a straight line that is fitted to the measured shifts of 27 sites. How well it ranks similar crystals hasn't been tested.", "Spin–orbit coupling is left out, which can move the gradients at and beside Sn. In our tests it moved some heavy elements' by next to nothing, and Bi's in Bi₂Se₃ by over half.", "The gradients are those of the magnetic state, whose order, uneven filling of the orbitals or slight distortion can give a site a gradient or an asymmetry that the structure's symmetry forbids.", "The remaining notes are on the crystal's structure and ground state.", "The gap in r²SCAN+U may be too narrow, but a U on Mo or W can also open a gap in a crystal that is really a metal.", "r²SCAN+U can choose the wrong magnetic order, or give one to a crystal that really has none.", "With a U, an order of the d orbitals can distort a crystal far more than it really does."], "caution": "The crystal's structure or ground state is in some doubt; see the notes after the results.", "structure": {"cell": {"a": 8.218, "c": 8.305}, "sites": [["Ba", "8f", 0.25, 0.25, 0.25], ["Sn", "2a", 0, 0, 0], ["Sn", "4c", 0, 0.5, 0], ["Mo", "2b", 0, 0, 0.5], ["O", "4d", 0, 0.5, 0.25], ["O", "4e", 0, 0, 0.2458], ["O", "8i", 0.2518, 0, 0], ["O", "8j", 0.2535, 0.5, 0]], "relaxed_in": "r²SCAN+U (U = 2.7 eV on Mo)", "starting_structure": "a calculated one from the Alexandria database"}, "values": {"sites": {"Sn1": {"isomer_shift_mm_per_s": 0.02, "quadrupole_splitting_mm_per_s": 0.43, "Vzz_1e21_V_per_m2": -5.13, "asymmetry": 0.0, "Vzz_axis": "along c (towards a neighbouring O)", "contact_hyperfine_field_T": null}, "Sn2": {"isomer_shift_mm_per_s": 0.05, "quadrupole_splitting_mm_per_s": 0.3, "Vzz_1e21_V_per_m2": -3.5, "asymmetry": 0.38, "Vzz_axis": "at right angles to c (towards a neighbouring O)", "contact_hyperfine_field_T": null}}, "mean_isomer_shift_mm_per_s": 0.04}, "ground_state": {"method": "r²SCAN+U", "program": "dft", "energy_above_hull_meV_per_atom": 12, "magnetic_order": "antiferromagnetic", "kind_of_order_is_decided_in_this_method": false}, "notes_on_the_results": {"notes": ["At Sn1 the calculation gives a contact hyperfine field of size 2.2 T.", "At Sn2 the calculation gives a contact hyperfine field of zero.", "By Löwdin's projections, Sn1's valence shell holds 0.74 s and 1.51 p electrons, of which the p orbital along the axis of Vzz holds 0.51 electrons, and the two across it 0.50 each on average; Sn2's valence shell holds 0.75 s and 1.50 p electrons, of which the p orbital along the axis of Vzz holds 0.50 electrons, and the two across it 0.50 each on average. These counts move charge from anions to cations, so they compare only between sites with like neighbours, and to about 0.03 electron. In our tests an imbalance of under 0.2 electron followed the gradient poorly. In a few test crystals an s electron was worth about +3.6 mm/s of shift, and a p electron −0.4.", "The remaining notes are on the crystal's structure and ground state.", "The crystal's relaxation began in space group Im-3m with 20 atoms in the primitive cell, and didn't keep that symmetry.", "The magnetic order is undecided, since the lowest states are too close to rank with confidence. The spins lie 7.1 Å or more apart and hardly couple, so they would be paramagnetic at all but the lowest temperatures.", "The gap depends on the order: in r²SCAN+U and on the same k-points, another state, with a net moment of 2.0 μB per formula unit, has a gap that is 0.11 eV narrower.", "The electrons with a U may settle in several states, and this is the lowest that a search found in this cell."]}, "run_times": {"this_property": ["r²SCAN single point, 3 runs (40 atoms, spin-polarised): from 35 s (18 k-points) to 78 s (96 k-points) on 16 vCPUs (AMD EPYC), summing to 3.1 min.", "r²SCAN single point with electric field gradients (40 atoms, 96 k-points, spin-polarised): 57 s on 16 vCPUs (AMD EPYC).", "Together these used 65 vCPU-minutes."]}}